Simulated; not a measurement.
{"formula": "La2PdCu3", "space_group": "Pmm2", "property": "Bader charges", "method": {"name": "r²SCAN, with Bader's analysis of the density", "program": "our DFT code", "known_error": "In our tests on over 100 crystals, our DFT code's and VASP's mean charges of an element differed by 0.01 e in the median, and by about 0.3 e at most, in perchlorates, where our DFT code's match a calculation with all the electrons."}, "notes": ["Sites are numbered by element in the order of the structure's list, and are given only where an element's atoms differ by 0.05 e or more.", "A Bader charge is not an oxidation state: in a salt it's usually smaller, and in an alloy it also counts how the atoms share the space.", "Our own script averages the atoms' charges, and gives any maximum of the density on a bond between two like atoms of a non-metal or metalloid to those atoms.", "Electrons between the atoms, as in an electride, count as an atom's unless the density has a maximum there."], "values": {"mean_charges_e": {"La": 1.48, "Pd": -1.09, "Cu": -0.62}, "charges_of_unlike_sites_e": {"Cu1": -0.62, "Cu2": -0.57, "Cu3": -0.68}, "mean_basin_volumes_Å3": {"La": 22.5, "Pd": 24.0, "Cu": 19.3}}, "structure": {"cell": {"a": 3.891, "b": 4.294, "c": 7.591}, "sites": [["La", "1a", 0, 0, 0], ["La", "1b", 0, 0.5, 0.4942], ["Pd", "1c", 0.5, 0, 0.3359], ["Cu", "1c", 0.5, 0, 0.6744], ["Cu", "1d", 0.5, 0.5, 0.1512], ["Cu", "1d", 0.5, 0.5, 0.8289]], "relaxed_in": "r²SCAN", "starting_structure": "a calculated one from the Alexandria database"}, "ground_state": {"method": "r²SCAN", "program": "our DFT code", "energy_above_hull_meV_per_atom": 11, "magnetic_order": "none"}, "run_times": {"this_property": ["Our DFT code, r²SCAN single point with Bader charges (6 atoms, 700 k-points): 42 s on 4 vCPUs (AMD EPYC)."]}}